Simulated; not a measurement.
{"formula": "Y2MgGa9", "space_group": "P4/mmm", "property": "Bader charges", "method": {"name": "r²SCAN, with Bader's analysis of the density", "program": "our DFT code", "known_error": "In our tests on over 100 crystals, our DFT code's and VASP's mean charges of an element differed by 0.01 e in the median, and by about 0.3 e at most, in perchlorates, where our DFT code's match a calculation with all the electrons."}, "notes": ["A Bader charge is not an oxidation state: in a salt it's usually smaller, and in an alloy it also counts how the atoms share the space.", "Our own script averages the atoms' charges, and gives any maximum of the density on a bond between two like atoms of a non-metal or metalloid to those atoms.", "Electrons between the atoms, as in an electride, count as an atom's unless the density has a maximum there."], "structure": {"cell": {"a": 4.219, "c": 12.609}, "sites": [["Y", "2g", 0, 0, 0.328], ["Mg", "1a", 0, 0, 0], ["Ga", "1c", 0.5, 0.5, 0], ["Ga", "2e", 0, 0.5, 0.5], ["Ga", "2h", 0.5, 0.5, 0.3416], ["Ga", "4i", 0, 0.5, 0.1547]], "relaxed_in": "r²SCAN", "starting_structure": "a calculated one from the Alexandria database"}, "values": {"mean_charges_e": {"Y": 1.5, "Mg": 1.59, "Ga": -0.51}, "mean_basin_volumes_Å3": {"Y": 15.3, "Mg": 6.0, "Ga": 20.9}}, "ground_state": {"method": "r²SCAN", "program": "our DFT code", "energy_above_hull_meV_per_atom": 75, "magnetic_order": "none"}, "run_times": {"this_property": ["Our DFT code, r²SCAN single point with Bader charges (12 atoms, 392 k-points): 52 s on 4 vCPUs (AMD EPYC)."]}}